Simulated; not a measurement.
{"formula": "Li3Cr2O5", "space_group": "P-1", "property": "magnetic ordering temperature, exchange couplings and magnons", "method": {"name": "r²SCAN+U (U = 1 eV on Cr) fit to collinear orders' energies, with a classical Monte Carlo", "program": "The DFT code and UppASD 6.0.2", "known_error": "On oxides and fluorides with a U it was mostly too low, and came within a quarter of the measured ordering temperature for 7 of 9 in our first test but only 1 of 11 in a second, where it gave 0.1 to 2 times the measured one, and it was far too high for a ferromagnetic iodide."}, "notes": ["The couplings are from the energies of collinear orders, with the relaxed crystal held. 23 runs were made, in cells of up to 40 atoms. The k-meshes have 60 to 120 points.", "The magnons are from linear spin-wave theory without anisotropy.", "The Curie–Weiss temperature is much rougher than an ordering temperature, and can have the wrong sign where couplings compete.", "A coupling's neighbours are the number of such pairs that an atom of its first site has, on average.", "With a U the couplings and magnons may still be too strong. Classical spins order too low, which can hide that in the temperature.", "An element's sites are numbered as they come in the structure.", "The remaining notes are on the crystal's structure and ground state.", "In our tests on oxides, the gap in r²SCAN with a U missed measured ones by 0.5 eV on average, and was about as often too wide as too narrow.", "r²SCAN+U can choose the wrong magnetic order, or give one to a crystal that really has none."], "caution": "Some of these results are doubtful; see the notes after them.", "values": {"neel_temperature_K": null, "mean_field_temperature_K": 157, "curie_weiss_temperature_K": 17, "model_keeps_the_order": true, "magnon_bandwidth_meV": 67, "fastest_magnon_speed_km_per_s": 4.4, "slowest_magnon_speed_km_per_s": 0.41, "mean_spins_with_what_they_induce_μB": {"Cr1": 3.0, "Cr2": 2.0}, "chief_couplings": [{"pair": "Cr2–Cr2", "distance_Å": 2.81, "neighbours": 1, "spins": "parallel", "J_meV": 10.9}, {"pair": "Cr2–Cr2", "distance_Å": 4.98, "neighbours": 2, "spins": "opposed", "J_meV": 0.45}, {"pair": "Cr2–Cr2", "distance_Å": 5.02, "neighbours": 2, "spins": "parallel", "J_meV": 0.7}, {"pair": "Cr1–Cr2", "distance_Å": 2.88, "neighbours": 1, "spins": "parallel", "J_meV": 20.4}, {"pair": "Cr1–Cr2", "distance_Å": 2.9, "neighbours": 1, "spins": "opposed", "J_meV": -7.9}, {"pair": "Cr1–Cr2", "distance_Å": 2.96, "neighbours": 1, "spins": "parallel", "J_meV": 5.3}, {"pair": "Cr1–Cr2", "distance_Å": 4.91, "neighbours": 1, "spins": "opposed", "J_meV": 2.6}, {"pair": "Cr1–Cr2", "distance_Å": 4.98, "neighbours": 1, "spins": "parallel", "J_meV": -1.4}, {"pair": "Cr1–Cr1", "distance_Å": 2.88, "neighbours": 1, "spins": "opposed", "J_meV": -19.5}, {"pair": "Cr1–Cr1", "distance_Å": 2.92, "neighbours": 1, "spins": "parallel", "J_meV": -7.5}, {"pair": "Cr1–Cr1", "distance_Å": 4.98, "neighbours": 2, "spins": "opposed", "J_meV": 0.9}]}, "structure": {"cell": {"a": 4.979, "b": 5.024, "c": 7.637, "alpha": 70.93, "beta": 71.18, "gamma": 80.05}, "sites": [["Li", "1a", 0, 0, 0], ["Li", "1h", 0.5, 0.5, 0.5], ["Li", "2i", 0.0998, 0.5073, 0.2975], ["Li", "2i", 0.288, 0.4921, 0.8987], ["Cr", "2i", 0.2016, 0.9986, 0.6034], ["Cr", "2i", 0.3962, -0.0014, 0.1943], ["O", "2i", 0.0626, 0.2278, 0.1663], ["O", "2i", 0.15, 0.7748, 0.4416], ["O", "2i", 0.272, 0.2252, 0.7456], ["O", "2i", 0.3705, 0.774, 0.0515], ["O", "2i", 0.449, 0.2243, 0.3494]], "relaxed_in": "r²SCAN+U (U = 1 eV on Cr)", "starting_structure": "a guess, made by putting other elements into another crystal's structure, and relaxing or resizing it with learned potentials"}, "ground_state": {"method": "r²SCAN+U", "program": "dft", "energy_above_hull_meV_per_atom": 18, "magnetic_order": "antiferromagnetic"}, "notes_on_the_results": {"notes": ["They are fitted to E = −Σ J e·e over pairs of unit vectors, so a positive J favours parallel spins. There are 16 couplings, out to 5.0 Å, which take in those of longer bonds. Of the couplings, 5 are too small to tell from none, and taken as none. The fit has no separate term for one bond within that reach, at 5.05 Å, so its coupling is either missing or taken in by others. The fit misses the energies by 0.25 meV per spin, where those energies span 41 meV per spin.", "All of one atom's couplings add up to: Cr1 +39.9, Cr2 +41.1 meV. In such a sum each counts as positive where it favours this order. In the model, parallel spins lie 14 meV per spin above this order, with the structure held.", "In the model this order is stable against every small turn, so no spiral, canting or other order lies lower.", "In a classical Monte Carlo (UppASD) it orders at 47 K, against 157 K in mean field. In one direction the order has next to no stiffness, so the Monte Carlo's figure depends much on the shape of the sample that was simulated, and isn't given as a value.", "With the same couplings, quantum spins that all had one S would have mean-field and Curie–Weiss temperatures (S + 1)/S times as large as these classical ones. But the model's moments differ in size, and if the real spins do too, no such factor holds."]}, "run_times": {"this_property": ["r²SCAN+U single point, 23 runs (spin-polarised): from 19 s to 84 s (both of those: 40 atoms, 72 k-points) on 16 vCPUs, summing to 16 min.", "UppASD, classical Heisenberg Monte Carlo temperature scan with the model's ground state and spin waves (8 spins and 38 couplings per cell, supercells of some thousands of spins): 38 s on 16 vCPUs (AMD EPYC).", "Together these used 4.4 vCPU-hours."]}}